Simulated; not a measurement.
{"formula": "V6O13", "space_group": "C2/m", "property": "the elastic constants, and the bulk, shear and Young's moduli", "method": {"name": "small strains, starting from the crystal as relaxed in LDA", "program": "our DFT code", "run_in": "LDA", "as_run": ["Our DFT code strained the relaxed crystal, in LDA."], "in_general": "The cell is strained slightly along each independent direction, its atoms are relaxed, and the elastic constants are read from the stresses, in the ground state's own method and magnetic order. The moduli are Hill's means for a dense polycrystal at 0 K. They say how a perfect crystal gives at first, and nothing of when it yields or breaks. Our DFT code, VASP or ABINIT gives the forces and stresses, and our own scripts fit the constants to them. Outside our DFT code they also relax the atoms, and they correct VASP's stress for its cutoff.", "caveats": ["The ground state's runs didn't search the filling of the open d or f shell, so a state of lower energy, perhaps with a gap, may have been missed."]}, "notes": ["Our DFT code strained the relaxed crystal, in LDA."], "structure": {"cell": {"a": 11.715, "b": 3.61, "c": 9.891, "beta": 100.88}, "sites": [["V", "4i", 0.0893, 0, 0.6343], ["V", "4i", 0.1469, 0, -0.0035], ["V", "4i", 0.2107, 0, 0.3636], ["O", "2a", 0, 0, 0], ["O", "4i", 0.065, 0, 0.4059], ["O", "4i", 0.1149, 0, 0.8051], ["O", "4i", 0.178, 0, 0.1959], ["O", "4i", 0.2561, 0, 0.5951], ["O", "4i", 0.3211, 0, 0.9989], ["O", "4i", 0.3823, 0, 0.3883]], "relaxed_in": "LDA", "starting_structure": "a measured one from the Crystallography Open Database"}, "values": {"bulk_modulus_in_GPa": 206, "shear_modulus_in_GPa": 78, "Young's_modulus_in_GPa": 208}, "notes_on_the_results": {"notes": ["Elastic constants in GPa (atoms relaxed under strains of about 2%, x along a and y in the plane of a and b): C₁₁ = 320, C₁₂ = 196, C₁₃ = 99.5, C₂₂ = 404, C₂₃ = 115, C₃₃ = 341, C₄₄ = 67.9, C₅₅ = 66.2, C₆₆ = 57.0, C₁₅ = −0.1, C₂₅ = −1.5, C₃₅ = 3.0, C₄₆ = −2.6.", "A polycrystal, by Hill's mean: bulk modulus 206 GPa, shear modulus 78.1 GPa, Young's modulus 208 GPa, Poisson's ratio 0.33."]}, "run_times": {"this_calculation": ["Our DFT code, LDA relaxation in a fixed cell for the elastic constants, 9 runs (19 atoms, 1,350 k-points, spin-polarised): from 7.6 min (5 steps) to 32 min (8 steps) on 16 vCPUs (AMD EPYC), summing to 2.7 h."]}}